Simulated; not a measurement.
{"series": "Exchange of hydroxide, oxide or water for H₃PO₄, to give Ti(IV) with 2 × phosphate, at a net charge of q", "what_changes": "the net charge q, by protons", "about": "These values are gathered from the members' own records, and the series may have further members that aren't given here. A pair of members is compared in the methods that have both. The methods disagree on it if two put it in opposite orders, each by more than any stated margin, and it's otherwise too close to tell if one is within that margin. Signs are counted likewise. A percentage is null where the mean size is within the margin. Agreement between methods doesn't show that they're right.", "quantities": [{"quantity": "log₁₀ K of exchange, with 12 outer waters", "methods_and_checks": ["Single points in def2-TZVPD and SMD water, with any CCSD(T) in a local approximation (DLPNO) and near its basis limit, on B3LYP-D4's structures and vibrations of the lowest forms that a learned potential proposed, at 25 °C. Any CCSD(T) has ωB97M-V's outer waters. All methods share their arrangements, which scatter by about 6 kJ/mol a solute, so small differences between members may be chance. We found too few measured constants of this sort to check it. As a rough guide, this is the check of our binding constants. Against 553 binding constants that were measured, or follow from measured constants, ωB97M-V's values with 12 outer waters were 2.5 powers of ten off on average (50% of their mean size), with a mean error of +1.8.", {"for": ["q = −2"], "about": "The local approximation can err more for a metal's oxo ions than for other species. On seven such reactions it was within 0.04 eV of canonical CCSD(T) for four, and off by 1.0, 2.2 and 2.3 powers of ten for the rest, the last being for HMnO₄'s pKa with no outer waters, which it puts at −2.0 against the canonical −4.3 (about 50% off)."}], "members": [{"member": "q = +2", "note": "[TiO(H₃PO₄)(H₂O)₄]²⁺ + H₃PO₄ ⇌ [Ti(H₂PO₄)(H₃PO₄)(OH)(H₂O)₃]²⁺ + H₂O.", "ωB97M-V": 1.1, "PBE0-D3(BJ)": 1.6, "r²SCAN-D4": 1.5}, {"member": "q = 0", "note": "[TiO(HPO₄)(H₂O)₄] + H₃PO₄ ⇌ [TiO(H₂PO₄)₂(H₂O)₃] + H₂O.", "ωB97M-V": 5.2, "PBE0-D3(BJ)": 2.7, "r²SCAN-D4": 2.0}, {"member": "q = −2", "note": "[Ti(PO₄)(OH)₃(H₂O)]²⁻ + H₃PO₄ ⇌ [Ti(HPO₄)₂(OH)₂(H₂O)]²⁻ + H₂O.", "ωB97M-V": 7.0, "PBE0-D3(BJ)": 5.3, "r²SCAN-D4": 4.0, "CCSD(T)": 7.4}], "agreement": {"margin": 0.5, "all methods": {"on_each_member's_sign": {"agree": 3, "disagree": 0}, "on_each_pair's_order": {"agree": 2, "disagree": 0, "too_close_to_tell": 1}}, "PBE0-D3(BJ) against ωB97M-V": {"on_each_member's_sign": {"agree": 3, "disagree": 0}, "on_each_pair's_order": {"agree": 3, "disagree": 0}, "mean_difference": -1.23, "mean_absolute_difference_as_percent_of_the_mean_size": 35.3, "mean_absolute_difference_in_changes_between_members_as_percent_of_their_mean_size": 50.8}, "r²SCAN-D4 against ωB97M-V": {"on_each_member's_sign": {"agree": 3, "disagree": 0}, "on_each_pair's_order": {"agree": 2, "disagree": 0, "too_close_to_tell": 1}, "mean_difference": -1.93, "mean_absolute_difference_as_percent_of_the_mean_size": 49.6, "mean_absolute_difference_in_changes_between_members_as_percent_of_their_mean_size": 61.0}}}, {"quantity": "log₁₀ K of exchange, with no outer waters", "methods_and_checks": ["Single points in def2-TZVPD and SMD water, with any CCSD(T) in a local approximation (DLPNO) and near its basis limit, on B3LYP-D4's structures and vibrations of the lowest forms that a learned potential proposed, at 25 °C. Each species' form was chosen by ωB97M-V, allowing for outer waters, and so needn't be its lowest without them, or in another method. We found too few measured constants of this sort to check it. As a rough guide, this is the check of our binding constants. Against 553 binding constants that were measured, or follow from measured constants, ωB97M-V's values with no outer waters were 9.3 powers of ten off on average (185% of their mean size), with a mean error of +9.3.", {"for": ["q = −2"], "about": "The local approximation can err more for a metal's oxo ions than for other species. On seven such reactions it was within 0.04 eV of canonical CCSD(T) for four, and off by 1.0, 2.2 and 2.3 powers of ten for the rest, the last being for HMnO₄'s pKa with no outer waters, which it puts at −2.0 against the canonical −4.3 (about 50% off)."}], "members": [{"member": "q = +2", "note": "[TiO(H₃PO₄)(H₂O)₄]²⁺ + H₃PO₄ ⇌ [Ti(H₂PO₄)(H₃PO₄)(OH)(H₂O)₃]²⁺ + H₂O.", "ωB97M-V": 4.1, "PBE0-D3(BJ)": 5.5, "r²SCAN-D4": 6.4, "LC-ωPBE-D3(BJ)": 3.9}, {"member": "q = 0", "note": "[TiO(HPO₄)(H₂O)₄] + H₃PO₄ ⇌ [TiO(H₂PO₄)₂(H₂O)₃] + H₂O.", "ωB97M-V": 9.6, "PBE0-D3(BJ)": 9.7, "r²SCAN-D4": 9.2, "LC-ωPBE-D3(BJ)": 10.0}, {"member": "q = −2", "note": "[Ti(PO₄)(OH)₃(H₂O)]²⁻ + H₃PO₄ ⇌ [Ti(HPO₄)₂(OH)₂(H₂O)]²⁻ + H₂O.", "ωB97M-V": 13.3, "PBE0-D3(BJ)": 14.2, "r²SCAN-D4": 13.6, "LC-ωPBE-D3(BJ)": 14.2, "CCSD(T)": 13.6}], "agreement": {"margin": 0.5, "all methods": {"on_each_member's_sign": {"agree": 3, "disagree": 0}, "on_each_pair's_order": {"agree": 3, "disagree": 0}}, "PBE0-D3(BJ) against ωB97M-V": {"on_each_member's_sign": {"agree": 3, "disagree": 0}, "on_each_pair's_order": {"agree": 3, "disagree": 0}, "mean_difference": 0.8, "mean_absolute_difference_as_percent_of_the_mean_size": 8.9, "mean_absolute_difference_in_changes_between_members_as_percent_of_their_mean_size": 14.1}, "r²SCAN-D4 against ωB97M-V": {"on_each_member's_sign": {"agree": 3, "disagree": 0}, "on_each_pair's_order": {"agree": 3, "disagree": 0}, "mean_difference": 0.733, "mean_absolute_difference_as_percent_of_the_mean_size": 11.1, "mean_absolute_difference_in_changes_between_members_as_percent_of_their_mean_size": 29.3}, "LC-ωPBE-D3(BJ) against ωB97M-V": {"on_each_member's_sign": {"agree": 3, "disagree": 0}, "on_each_pair's_order": {"agree": 3, "disagree": 0}, "mean_difference": 0.367, "mean_absolute_difference_as_percent_of_the_mean_size": 5.6, "mean_absolute_difference_in_changes_between_members_as_percent_of_their_mean_size": 12.0}}}, {"quantity": "the product's shortest bond from the centre to that ligand, in Å", "methods_and_checks": ["B3LYP-D4 in C-PCM water, with no outer waters. Each species' form was chosen by ωB97M-V, allowing for outer waters, and so needn't be its lowest without them, or in another method."], "members": [{"member": "q = +2", "note": "In [Ti(H₂PO₄)(H₃PO₄)(OH)(H₂O)₃]²⁺.", "B3LYP-D4": 1.878}, {"member": "q = 0", "note": "In [TiO(H₂PO₄)₂(H₂O)₃].", "B3LYP-D4": 1.958}, {"member": "q = −2", "note": "In [Ti(HPO₄)₂(OH)₂(H₂O)]²⁻.", "B3LYP-D4": 1.902}]}]}